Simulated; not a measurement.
{"formula": "Zr2MoIn", "space_group": "P4/mmm", "property": "electric field gradients and quadrupole couplings", "method": {"name": "r²SCAN", "program": "dft", "known_error": "In our tests on 74 crystals, 83 quadrupole couplings of various elements lay typically 10% from the measured ones, and within 25% four times in five, though small ones can be far off."}, "notes": ["The gradients are for atoms at rest. Vzz is the tensor's principal value of largest size. A coupling is the size of eQVzz/h, for the isotope's tabulated quadrupole moment Q (Stone, IAEA, INDC(NDS)-0833, 2021).", "Spin–orbit coupling is left out, which can move the gradients at and beside In. In our tests it moved some heavy elements' by next to nothing, and Bi's in Bi₂Se₃ by over half."], "caution": "Some of these results are doubtful; see the notes after them.", "structure": {"cell": {"a": 3.483, "c": 6.745}, "sites": [["Zr", "2g", 0, 0, 0.2253], ["Mo", "1c", 0.5, 0.5, 0], ["In", "1d", 0.5, 0.5, 0.5]], "relaxed_in": "r²SCAN", "starting_structure": "a calculated one, made by putting other elements into a structure from the Materials Project or the Crystallography Open Database and relaxing it with the learned potential PET-OMat"}, "values": {"sites": {"Zr": {"Vzz_1e21_V_per_m2": 2.76, "asymmetry": 0.0, "isotope": "91Zr", "quadrupole_coupling_size_MHz": 11.7, "highest_NQR_line_MHz": 3.52}, "Mo": {"Vzz_1e21_V_per_m2": 8.81, "asymmetry": 0.0, "isotope": "95Mo", "quadrupole_coupling_size_MHz": 4.69, "highest_NQR_line_MHz": 1.41}, "In": {"Vzz_1e21_V_per_m2": -5.29, "asymmetry": 0.0, "Vzz_axis": "along c (towards a neighbouring Mo)", "isotope": "115In", "quadrupole_coupling_size_MHz": 98.7, "highest_NQR_line_MHz": 16.5}}}, "ground_state": {"method": "r²SCAN", "program": "dft", "energy_above_hull_meV_per_atom": 9, "magnetic_order": "none"}, "notes_on_the_results": {"notes": ["By Löwdin's projections, In's p orbital along the axis of Vzz holds 0.91 electrons, and the two across it 0.81 each on average. These counts move charge from anions to cations, so they compare only between sites with like neighbours, and to about 0.03 electron. In our tests an imbalance of under 0.2 electron followed the gradient poorly.", "At Zr and Mo, a coarser mesh of k-points may change the gradient by up to a quarter, or by 0.04 × 10²¹ V/m² where it is small."]}, "run_times": {"this_property": ["r²SCAN single point with electric field gradients (4 atoms, 12,288 k-points): 11 s on 16 vCPUs (AMD EPYC).", "r²SCAN single point with electric field gradients (4 atoms, 4,624 k-points): 17 s on 4 vCPUs (AMD EPYC).", "r²SCAN single point (4 atoms, 2,560 k-points): 17 s on 4 vCPUs (AMD EPYC).", "Together these used 5.2 vCPU-minutes."]}}